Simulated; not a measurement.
{"material": "amorphous SiO₂/largely crystalline HfO₂ with an oxide layer of 75% Sc and 25% Bi", "family": "dipole layers between amorphous silica and largely crystalline hafnia", "design": {"dopant": "Bi", "codopant": "Sc", "share": 75}, "added_cations_1e14_per_cm2": {"Bi": 1.81, "Sc": 5.44}, "method": "Learned potentials made this structure. NEP89 quenched the two films, and PET-MAD relaxed them, and then, with every mass set to 25 u, melted the middle of the stack at 5000 K, held it at 3200 K for 4.5 ps, cooled it to 1400 K in 9 ps and then to 100 K, and relaxed it. r²SCAN at 500 eV (PAW, Γ point, dipole correction) then relaxed it for up to 12 steps, towards 0.12 eV/Å. Atoms tagged 0 stayed where the potentials put them, and those tagged 2 moved as one body. The undoped stacks' and crystalline oxides' values were calculated beforehand in the DFT code, with the same PAW files. A threshold shift is the vacuum step of a blank, which is the same stack with a layer of HfO₂, less this stack's.", "check_against_measurements": "This method missed its check: for six elements, differences between mean shifts were 0.32 V off, where 0.25 was allowed and predicting no change gives 0.44. That supports a large change's direction, and not its size. The other quantities are unchecked. No measured shift was compared for Bi. Measured with Sc alone, in other stacks: −0.05 V for a whole film of its oxide, with fixed charge taken out (Adachi et al., ECS Transactions 11(4), 157, 2007).", "limits": "There is no silicon channel, gate metal or fixed charge, and the layer was put at the interface by hand. The potentials have no explicit long-range electrostatics. PET-MAD's energies favour large dipoles more than r²SCAN's do, so it probably exaggerates differences between layers. The slab's free faces can set its gap. The melt's height is fixed by an assumed volume for each oxide, which the added thickness mostly repeats.", "note": "This is one small glass. Its step scatters from glass to glass by 0.6 to 1.2 V, depending on the layer, so only the mean of many is a prediction. A state's shares are as the DFT code divides it among the atoms, and another division would give other shares.", "zero_of_the_shifts": "The blank only adds HfO₂ to HfO₂, which should shift nothing, yet its vacuum step lies 0.26 ± 0.05 V from that of the stack with no layer, for an unknown cause. So the zero of these shifts is unsure by about that much, and those from the blank were mostly more negative than the measured ones.", "threshold_shift_of_all_cells_V": {"mean": -0.292, "standard_error": 0.066, "cells": 126, "mean_from_the_stack_with_no_layer": -0.022}, "r2SCAN": {"vacuum_step_hafnia_less_silica_eV": -0.434, "slab_gap_eV": 3.456, "highest_filled_state_shares": {"O": 0.96, "Si": 0.0, "Hf": 0.04, "Sc": 0.0, "Bi": 0.0}, "lowest_empty_state_shares": {"O": 0.42, "Si": 0.02, "Hf": 0.02, "Sc": 0.08, "Bi": 0.45}, "threshold_shift_V": -1.256, "largest_force_left_eV_per_angstrom": 0.124, "dopants": {"Bi": {"effective_coordination_number": 3.47, "oxygen_bond_angstrom": 2.159, "share_of_its_oxygens_on_Si": 0.5, "share_of_its_oxygens_on_Hf": 0.5}, "Sc": {"effective_coordination_number": 5.68, "oxygen_bond_angstrom": 2.142, "share_of_its_oxygens_on_Si": 0.15, "share_of_its_oxygens_on_Hf": 0.85}}, "Si_O_Si_bridges": 45, "oxygens_on_one_Si": 6, "O_O_bonds": 0}, "structure_from_the_learned_potentials": {"cell_angstrom": [10.5, 10.5, 29.0], "elements": "O O O O O O O O O Si O O Si Si O Si Si Si O O O O O O O Si O O O O O Si O O O O O O O O O O Si Si Si O Si O O O Si O O O Si Si O O Si Si Si O Si O Si Si O O Si O Si Si O Hf O O O O O O O Hf Hf O O O Hf Hf O Hf O O O Hf Hf O Hf O O O Hf O O O O O O Hf O O O O Hf O O Hf O Hf Hf O O O O Hf O Hf O O O O O Hf O Hf Hf O Hf Hf O Hf O Hf O O Sc O O O O O O Sc Bi O O Bi O Sc Sc O Sc O O Sc", "tags": "10010001001010111010110111011000110111100011001000000010111011111011000022212112122111212112221111111212121121222111112212211211122222122122212211111111111111111111", "positions_angstrom": [[2.092, 2.305, 10.433], [7.977, 2.748, 6.897], [0.426, 9.484, 7.479], [3.907, 8.912, 12.945], [2.584, 2.646, 5.769], [4.185, 0.449, 6.23], [9.515, 9.741, 5.292], [2.408, 7.018, 11.942], [2.039, 4.202, 7.796], [7.746, 1.691, 8.092], [0.034, 9.676, 12.336], [6.371, 1.012, 7.635], [3.111, 1.762, 9.261], [0.568, 9.525, 5.853], [7.196, 2.278, 16.329], [5.096, 4.395, 9.36], [1.361, 5.871, 11.444], [9.56, 9.828, 8.267], [6.192, 10.157, 10.398], [1.297, 8.131, 5.355], [8.536, 6.198, 10.095], [3.807, 0.393, 9.796], [8.597, 4.931, 5.655], [8.489, 8.102, 11.888], [7.454, 1.976, 9.691], [2.121, 2.86, 11.983], [0.085, 3.268, 6.267], [7.504, 5.648, 12.384], [5.312, 4.542, 10.958], [8.351, 9.051, 7.511], [9.152, 0.88, 8.097], [5.559, 10.349, 6.888], [3.609, 2.572, 12.526], [10.311, 6.173, 11.967], [2.138, 6.81, 7.531], [1.002, 2.28, 13.014], [9.637, 9.396, 9.823], [9.742, 0.51, 17.864], [1.502, 5.787, 9.836], [9.245, 4.48, 8.239], [2.243, 1.184, 7.922], [7.773, 6.522, 7.606], [8.714, 6.511, 11.649], [3.917, 7.689, 11.925], [9.147, 3.828, 6.731], [1.614, 5.299, 5.472], [5.11, 2.406, 13.098], [8.038, 7.598, 5.27], [1.598, 0.23, 5.52], [6.657, 4.666, 8.866], [1.607, 3.85, 6.277], [4.051, 5.562, 8.789], [10.165, 6.702, 6.635], [6.602, 9.758, 5.748], [7.005, 0.967, 10.902], [1.216, 6.734, 6.196], [9.829, 1.67, 15.16], [5.011, 6.565, 12.475], [4.833, 9.635, 9.679], [2.69, 1.112, 6.352], [5.896, 5.198, 12.325], [5.666, 3.958, 13.406], [9.252, 9.501, 11.408], [4.306, 8.278, 10.43], [0.82, 1.717, 14.546], [8.066, 5.465, 8.787], [4.317, 2.939, 9.064], [8.29, 0.299, 11.63], [8.619, 6.443, 6.234], [5.19, 9.317, 8.12], [2.451, 5.576, 8.544], [8.099, 9.102, 5.899], [5.635, 3.998, 21.913], [4.166, 7.498, 23.3], [2.87, 2.252, 23.675], [1.5, 0.217, 14.538], [5.312, 9.248, 23.726], [4.351, 5.673, 19.406], [4.457, 0.607, 17.716], [8.165, 4.0, 21.723], [6.882, 9.295, 16.162], [6.752, 5.748, 22.204], [1.501, 2.251, 22.2], [1.8, 0.638, 18.057], [9.58, 5.76, 19.428], [9.363, 5.807, 16.132], [1.502, 9.25, 22.198], [0.185, 5.742, 17.628], [0.063, 2.248, 23.727], [3.258, 0.525, 19.581], [7.164, 5.765, 20.168], [2.871, 9.253, 23.673], [2.869, 5.754, 23.674], [4.165, 0.498, 23.303], [8.296, 4.099, 19.614], [4.984, 1.339, 14.337], [3.134, 4.048, 19.578], [4.358, 7.657, 17.822], [6.909, 4.177, 18.072], [4.093, 5.831, 16.003], [8.116, 7.548, 16.308], [2.915, 7.5, 21.716], [4.283, 9.29, 19.71], [5.31, 5.748, 23.726], [1.735, 2.294, 20.022], [8.12, 5.751, 23.68], [6.995, 2.303, 19.95], [5.823, 2.246, 18.162], [0.385, 4.001, 21.914], [7.082, 0.482, 18.126], [0.386, 7.5, 21.913], [0.064, 9.25, 23.726], [9.416, 7.5, 23.306], [1.754, 9.304, 19.991], [9.535, 2.25, 19.83], [2.95, 7.477, 16.418], [9.581, 3.789, 17.754], [0.572, 9.258, 18.345], [4.164, 3.997, 23.304], [8.166, 0.5, 21.721], [9.555, 9.245, 19.779], [8.122, 2.252, 23.681], [8.167, 7.499, 21.722], [0.427, 2.28, 18.428], [1.593, 5.898, 16.093], [6.753, 2.25, 22.206], [7.027, 9.245, 20.048], [3.953, 9.209, 15.591], [9.229, 9.013, 15.197], [2.915, 0.5, 21.717], [5.637, 0.5, 21.914], [9.418, 0.498, 23.304], [0.387, 0.5, 21.91], [1.5, 5.751, 22.2], [3.214, 7.372, 19.655], [5.312, 2.249, 23.73], [6.753, 9.249, 22.203], [8.396, 0.448, 19.648], [5.639, 7.499, 21.913], [9.415, 3.999, 23.307], [8.121, 9.252, 23.679], [8.354, 7.465, 19.638], [2.913, 4.0, 21.719], [0.062, 5.75, 23.728], [2.81, 0.303, 16.221], [7.041, 7.48, 18.08], [1.75, 7.339, 18.207], [1.664, 4.035, 18.019], [1.931, 5.704, 20.163], [6.133, 1.783, 11.988], [6.878, 5.921, 15.98], [5.796, 9.286, 18.248], [0.562, 8.813, 14.176], [1.58, 9.117, 16.498], [4.326, 2.275, 19.717], [5.478, 9.682, 14.227], [9.656, 7.74, 17.758], [5.465, 5.766, 17.536], [2.83, 4.233, 16.26], [1.854, 4.46, 12.036], [7.985, 4.193, 16.319], [1.932, 2.423, 15.591], [4.323, 3.699, 17.57], [8.323, 0.59, 16.256]]}, "structure_after_r2SCAN": {"cell_angstrom": [10.5, 10.5, 29.0], "elements": "O O O O O O O O O Si O O Si Si O Si Si Si O O O O O O O Si O O O O O Si O O O O O O O O O O Si Si Si O Si O O O Si O O O Si Si O O Si Si Si O Si O Si Si O O Si O Si Si O Hf O O O O O O O Hf Hf O O O Hf Hf O Hf O O O Hf Hf O Hf O O O Hf O O O O O O Hf O O O O Hf O O Hf O Hf Hf O O O O Hf O Hf O O O O O Hf O Hf Hf O Hf Hf O Hf O Hf O O Sc O O O O O O Sc Bi O O Bi O Sc Sc O Sc O O Sc", "tags": "10010001001010111010110111011000110111100011001000000010111011111011000022212112122111212112221111111212121121222111112212211211122222122122212211111111111111111111", "positions_angstrom": [[2.166, 2.465, 10.296], [7.977, 2.748, 6.897], [0.426, 9.484, 7.479], [3.978, 8.695, 13.316], [2.584, 2.646, 5.769], [4.185, 0.449, 6.23], [9.515, 9.741, 5.292], [2.41, 7.192, 11.866], [2.039, 4.202, 7.796], [7.746, 1.691, 8.092], [0.279, 9.856, 12.12], [6.371, 1.012, 7.635], [3.165, 1.81, 9.19], [0.568, 9.525, 5.853], [7.815, 2.699, 15.938], [5.109, 4.402, 9.34], [1.461, 5.959, 11.406], [9.56, 9.828, 8.267], [6.263, 10.248, 10.36], [1.297, 8.131, 5.355], [8.578, 6.25, 10.06], [3.859, 0.467, 9.771], [8.597, 4.931, 5.655], [8.713, 8.121, 11.94], [7.513, 2.024, 9.681], [2.343, 3.042, 11.807], [0.085, 3.268, 6.267], [7.575, 5.684, 12.313], [5.367, 4.509, 10.934], [8.351, 9.051, 7.511], [9.152, 0.88, 8.097], [5.559, 10.349, 6.888], [3.789, 2.553, 12.324], [10.397, 6.088, 11.933], [2.138, 6.81, 7.531], [1.157, 2.601, 12.793], [9.637, 9.354, 9.791], [10.501, 0.92, 17.507], [1.481, 5.834, 9.799], [9.245, 4.48, 8.239], [2.243, 1.184, 7.922], [7.773, 6.522, 7.606], [8.825, 6.526, 11.618], [3.958, 7.744, 12.024], [9.147, 3.828, 6.731], [1.614, 5.299, 5.472], [5.239, 2.515, 13.029], [8.038, 7.598, 5.27], [1.598, 0.23, 5.52], [6.657, 4.666, 8.866], [1.607, 3.85, 6.277], [4.051, 5.562, 8.789], [10.165, 6.702, 6.635], [6.602, 9.758, 5.748], [7.124, 1.008, 10.897], [1.216, 6.734, 6.196], [10.399, 2.221, 15.067], [5.062, 6.576, 12.354], [4.885, 9.714, 9.688], [2.69, 1.112, 6.352], [5.968, 5.249, 12.256], [5.696, 4.067, 13.381], [9.414, 9.54, 11.391], [4.363, 8.471, 10.596], [1.325, 2.148, 14.349], [8.066, 5.465, 8.787], [4.384, 2.952, 8.966], [8.381, 0.292, 11.627], [8.619, 6.443, 6.234], [5.19, 9.317, 8.12], [2.451, 5.576, 8.544], [8.099, 9.102, 5.899], [6.478, 4.439, 21.501], [5.008, 7.939, 22.888], [3.712, 2.692, 23.263], [2.01, 0.664, 14.242], [6.154, 9.689, 23.314], [5.146, 6.078, 19.017], [5.221, 1.076, 17.377], [9.007, 4.44, 21.311], [7.403, 9.64, 15.633], [7.594, 6.189, 21.792], [2.344, 2.692, 21.788], [2.559, 1.069, 17.633], [10.373, 6.188, 19.017], [10.087, 6.251, 15.717], [2.345, 9.691, 21.786], [0.943, 6.17, 17.209], [0.906, 2.689, 23.315], [4.035, 0.981, 19.169], [7.97, 6.211, 19.748], [3.713, 9.694, 23.261], [3.711, 6.195, 23.262], [5.008, 0.939, 22.891], [9.091, 4.541, 19.2], [5.143, 1.516, 14.311], [3.924, 4.472, 19.167], [5.113, 8.031, 17.434], [7.675, 4.612, 17.681], [4.821, 6.242, 15.622], [8.832, 7.919, 15.931], [3.758, 7.941, 21.304], [5.068, 9.732, 19.306], [6.153, 6.188, 23.314], [2.533, 2.721, 19.592], [8.962, 6.192, 23.267], [7.806, 2.701, 19.515], [6.581, 2.678, 17.762], [1.228, 4.442, 21.502], [7.851, 0.844, 17.683], [1.229, 7.941, 21.501], [0.906, 9.691, 23.314], [10.259, 7.94, 22.894], [2.558, 9.725, 19.562], [10.333, 2.694, 19.422], [3.677, 7.889, 15.991], [10.334, 4.228, 17.339], [1.328, 9.681, 17.948], [5.007, 4.438, 22.892], [9.008, 0.941, 21.309], [10.35, 9.664, 19.398], [8.964, 2.692, 23.268], [9.009, 7.94, 21.309], [1.194, 2.714, 18.012], [2.305, 6.311, 15.631], [7.595, 2.691, 21.794], [7.823, 9.676, 19.639], [4.699, 9.671, 15.524], [9.841, 9.562, 15.0], [3.758, 0.941, 21.305], [6.48, 0.941, 21.501], [10.26, 0.939, 22.892], [1.229, 0.941, 21.497], [2.343, 6.192, 21.788], [3.987, 7.785, 19.234], [6.154, 2.69, 23.318], [7.596, 9.69, 21.791], [9.173, 0.87, 19.233], [6.482, 7.94, 21.5], [10.258, 4.44, 22.895], [8.963, 9.693, 23.266], [9.143, 7.904, 19.229], [3.755, 4.441, 21.307], [0.905, 6.191, 23.316], [3.537, 0.784, 15.809], [7.802, 7.942, 17.66], [2.514, 7.733, 17.779], [2.421, 4.491, 17.613], [2.735, 6.142, 19.75], [6.336, 1.851, 12.025], [7.605, 6.3, 15.572], [6.48, 9.697, 17.854], [1.152, 9.212, 13.959], [2.258, 9.51, 16.076], [5.119, 2.729, 19.355], [6.021, 9.921, 14.009], [10.414, 8.151, 17.358], [6.197, 6.158, 17.144], [3.56, 4.673, 15.85], [2.265, 4.655, 11.909], [8.736, 4.564, 15.934], [2.527, 2.894, 15.219], [5.07, 4.117, 17.169], [8.994, 0.98, 15.92]]}, "run_times": ["melt and quench of 2 cells with the learned potential PET-MAD, 64 runs (164 atoms): 3,296 to 5,388 s each on 4 vCPUs (AMD EPYC).", "r²SCAN relaxation, 126 runs (164 atoms): 92 to 1,962 s each on 16 vCPUs (AMD EPYC, Intel Xeon).", "HSE06 single point, 4 runs (164 atoms): 405 to 858 s each on 16 vCPUs (AMD EPYC, Intel Xeon)."]}